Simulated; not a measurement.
{"formula": "Ca5AlTi3NbSi5O25", "space_group": "P-1", "property": "refractive index and optical absorption", "method": {"name": "r²SCAN by independent particles, moved to HSE06's gap, without excitons, local fields, phonons or spin–orbit coupling", "program": "dft", "known_error": "In our tests on 54 crystals with direct gaps over 1.2 eV, it missed the refractive index measured below the gap by 3% on average, while Abbe numbers were about a quarter too high, and absorption near the edge was often only half the measured."}, "notes": ["The onsets share the error of HSE06's gap. In our tests on 35 oxides of early transition metals to which it gave over 4 eV, HSE06's gap was always wider than the measured one, mostly an edge of absorption, by 1.0 eV on average.", "Coordinates of k are in the reciprocal axes of the conventional cell.", "The remaining notes are on the crystal's structure and ground state.", "In a wide-gap oxide of Ti, V, Nb, Ta, Mo or W, the gap in r²SCAN is typically 0 to 15% below the measured edge of absorption, by our tests."], "values": {"refractive_index_at_long_wavelengths": 1.9, "electronic_permittivity": 3.59, "refractive_index_at_589_nm": 1.94, "refractive_index_at_589_nm_by_polarisation": {"at 37° from a": 1.88, "at 38° from c": 1.9, "at 5° from b": 2.03}, "birefringence_at_long_wavelengths": 0.132, "birefringence_at_589_nm": 0.151, "abbe_number": 31, "onset_of_direct_absorption_at_1_per_μm_eV": 4.84, "onset_above_band_gap_eV": 0.18, "onset_of_direct_absorption_at_10_per_μm_eV": 5.04, "direct_absorption_at_589_nm_per_μm": 0, "efficiency_of_an_ideal_solar_cell_0.5_μm_thick_by_direct_absorption_percent": 0.0}, "structure": {"cell": {"a": 5.425, "b": 7.036, "c": 24.909, "alpha": 84.68, "beta": 86.02, "gamma": 76.28}, "sites": [["Ca", "2i", 0.0628, 0.3836, 0.1342], ["Ca", "2i", 0.1384, 0.0099, 0.2671], ["Ca", "2i", 0.2551, 0.8077, 0.5321], ["Ca", "2i", 0.3426, 0.3905, 0.6662], ["Ca", "2i", 0.4629, 0.1888, 0.9346], ["Al", "2i", 0.1978, 0.9003, 0.3993], ["Ti", "1a", 0, 0, 0], ["Ti", "1c", 0, 0.5, 0], ["Ti", "2i", 0.3984, 0.8029, 0.7994], ["Ti", "2i", 0.4007, 0.3007, 0.8009], ["Nb", "2i", 0.2026, 0.3979, 0.4003], ["Si", "2i", 0.0455, 0.8864, 0.136], ["Si", "2i", 0.1529, 0.5145, 0.2627], ["Si", "2i", 0.2525, 0.277, 0.5381], ["Si", "2i", 0.35, 0.9217, 0.6634], ["Si", "2i", 0.4461, 0.6879, 0.9359], ["O", "2i", 0.0329, 0.1542, 0.5385], ["O", "2i", 0.0415, 0.9399, 0.8226], ["O", "2i", 0.0783, 0.0658, 0.6488], ["O", "2i", 0.098, 0.2366, 0.9859], ["O", "2i", 0.0953, 0.4173, 0.3233], ["O", "2i", 0.1004, 0.9853, 0.0758], ["O", "2i", 0.1014, 0.1583, 0.413], ["O", "2i", 0.118, 0.3357, 0.7511], ["O", "2i", 0.1615, 0.4608, 0.577], ["O", "2i", 0.167, 0.2448, 0.8634], ["O", "2i", 0.2344, 0.5558, 0.937], ["O", "2i", 0.2411, 0.3379, 0.2225], ["O", "2i", 0.2816, 0.4602, 0.0497], ["O", "2i", 0.295, 0.6411, 0.3869], ["O", "2i", 0.3007, 0.8217, 0.7241], ["O", "2i", 0.3007, 0.565, 0.8135], ["O", "2i", 0.3042, 0.377, 0.477], ["O", "2i", 0.3173, 0.7365, 0.15], ["O", "2i", 0.3583, 0.8623, 0.9772], ["O", "2i", 0.3665, 0.6437, 0.263], ["O", "2i", 0.43, 0.9547, 0.3382], ["O", "2i", 0.4392, 0.7401, 0.6232], ["O", "2i", 0.4751, 0.8657, 0.4479], ["O", "2i", 0.5013, 0.0377, 0.7864], ["O", "2i", 0.4992, 0.7857, 0.8755]], "relaxed_in": "r²SCAN", "starting_structure": "a calculated one from the Materials Project"}, "ground_state": {"method": "r²SCAN", "program": "dft", "energy_above_hull_meV_per_atom": 3, "magnetic_order": "none"}, "notes_on_the_results": {"notes": ["Every transition is moved up by 1.23 eV, which makes the least direct gap 4.78 eV, as in HSE06. The band gap in HSE06 is 4.66 eV, and without phonons nothing is absorbed between the two. The calculated cell is nearly 5 copies of a smaller one, whose bands it folds together, so the least direct gap here may be an indirect gap of that smaller cell.", "The transition across r²SCAN's least direct gap, at a point near k = (0.09, 0.05, 0.28) in this cell's folded zone, is forbidden or nearly so: its Kane energy 2|p|²/m is under 0.01 eV. The first transition at that point whose mean Kane energy is 1 eV or more lies 0.39 eV higher.", "Some polarisation reaches 1 per μm at 4.81 eV, and at 4.96 eV all of them do, a spread of 0.15 eV. The first polarisation lies at 6° from b and the last at 34° from a, 90° apart.", "Up to 12 eV, the mean ε₂, smoothed by 0.1 eV, has peaks of 3.9 at 5.7 eV and 3.8 at 10.8 eV."]}, "run_times": {"this_property": ["HSE06 single point with band energies (80 atoms, 9 k-points, bands at 9 k-points): 75 s on 32 vCPUs (AMD EPYC).", "r²SCAN single point with independent-particle optics (80 atoms, 20 k-points, 572 bands, k·p interpolation between the k-points): 4.5 min on 16 vCPUs (Intel Xeon).", "r²SCAN single point with independent-particle optics (80 atoms, 20 k-points, 1 k-point for the optics, 217 empty bands): 40 s on 16 vCPUs (AMD EPYC).", "Together these used 2.0 vCPU-hours."]}}